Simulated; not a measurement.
{"formula": "Fr5IrO6", "space_group": "C2/m", "property": "band gap", "method": {"name": "HSE06, without phonons or spin–orbit coupling", "program": "dft", "known_error": "In our one test on a magnet of a 4d or 5d metal HSE06's gap was about 2 eV wider than the measured one, and in 44 magnetic insulators of 3d metals it missed by 0.7 eV on average."}, "notes": ["The least direct gap is taken within one spin.", "HSE06 with spin–orbit coupling isn't set up here for magnets.", "Spin–orbit coupling, which is left out, may change this gap.", "An atomic sphere holds only a third to three quarters of a 4d or 5d ion's spin.", "Coordinates of k are in the reciprocal axes of the conventional cell.", "The remaining notes are on the crystal's structure and ground state.", "Nearly all the compounds of Fr from which the hull is built are copies of like elements' compounds, so a missing competing phase is likelier than usual.", "Without a U, r²SCAN can turn an insulating oxide or halide with moments into a metal.", "The magnetic orders were compared without spin–orbit coupling, which is strong on Ir, and can change which is lowest.", "r²SCAN can give a metal moments that are too large, or that the real one lacks, and can choose the wrong order."], "caution": "Some of these results are doubtful; see the notes after them.", "values": {"band_gap_eV": 0.84, "gap_type": "indirect", "valence_top_at": "Γ", "conduction_bottom_at": "zone-boundary point k = (0, 1, 0)", "least_direct_gap_eV": 0.9, "least_direct_gap_at": "zone-boundary point k = (0, 1, 0)", "band_gap_with_spin_orbit_eV": null, "sizes_of_the_largest_moments_within_atomic_spheres_μB": {"Ir": 0.79, "O": 0.21}}, "structure": {"cell": {"a": 7.112, "b": 12.357, "c": 6.851, "beta": 110.61}, "sites": [["Fr", "2a", 0, 0, 0], ["Fr", "4g", 0, 0.3394, 0], ["Fr", "4h", 0, 0.1686, 0.5], ["Ir", "2d", 0, 0.5, 0.5], ["O", "4i", 0.3371, 0, 0.6789], ["O", "8j", 0.1693, 0.3909, 0.6725]], "relaxed_in": "r²SCAN", "starting_structure": "a guess, made by putting other elements into another crystal's structure, with its cell estimated from like compounds, by learned potentials and a fit to DFT's volumes"}, "ground_state": {"method": "r²SCAN", "program": "dft", "energy_above_hull_meV_per_atom": 14, "band_gap_eV": 0.0, "band_gap_with_spin_orbit_eV": 0.0, "magnetic_order": "ferromagnetic", "kind_of_order_is_decided_in_this_method": false}, "notes_on_the_results": {"notes": ["Both edges belong to the majority spin.", "HSE06 can hold up moments and open a false gap in a compound of a 4d or 5d metal that is really a metal, as many ruthenates and molybdates are.", "The structure was relaxed as a metal's, since r²SCAN leaves it no gap.", "The remaining notes are on the crystal's structure and ground state.", "The magnetic order is undecided, since the lowest states are too close to rank with confidence."]}, "run_times": {"this_property": ["HSE06 single point with band energies, 3 runs (12 atoms, 40 k-points, spin-polarised): from 59 s to 80 s (both of those: bands at 11 k-points) on 32 vCPUs (Intel Xeon), summing to 3.5 min.", "PBEsol+U single point, 6 runs (12 atoms, 12 k-points, spin-polarised): 12 to 22 s each on 4 vCPUs (Intel Xeon), summing to 1.7 min.", "PBEsol+U search for the lowest filling of the orbitals (12 atoms, 12 k-points, spin-polarised, light settings): 98 s on 4 vCPUs (Intel Xeon).", "Together these used 2.1 vCPU-hours."]}}